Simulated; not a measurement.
{"formula": "CoFeSe4", "space_group": "P2/m", "property": "one free layer's structure and bands, and the energy to peel it off the crystal", "method": {"name": "r²SCAN+rVV10", "program": "dft", "known_error": "Layers with moments or a Hubbard U are all but untested against measurement, and in our tests of r²SCAN+rVV10 on others its exfoliation energies lay within the wide scatter of measurements for three crystals and 35% under the one measurement for a fourth, and of gapless layers only graphene has been compared, whose work function it put 0.3 eV too low."}, "notes": ["Energies are for each Å² that the layer has in the crystal.", "The layer's values leave out spin–orbit coupling.", "The free layer keeps the order of spins that it has within the crystal, and no other was tried.", "r²SCAN can give a metal moments that the real one lacks, so the layer's may be false, and so may the bands that it has with them.", "The crystal's spins or orbitals distort it. The bulk structure given here averages that out, but the layer keeps it, and its strain and contacts are counted from the distorted crystal.", "The shortest contact between the crystal's layers is Se–Se.", "The layer was relaxed with about 14 Å of vacuum between its images, keeping its symmetry, and wasn't tested for distortions or unstable vibrations. Its cell is converged to about 0.3% by its stress, with any steps made between relaxations in fixed cells.", "The space group and the ground state are the bulk crystal's, as are the sizes of the errors in the later notes, though their warnings about the method hold for the layer too.", "The remaining notes are on the crystal's structure and ground state.", "Without a U, r²SCAN+rVV10 can turn an insulating sulfide or selenide with moments into a metal, as r²SCAN did GaV₄S₈ in our tests, though most such metals had no gap in HSE06 either.", "r²SCAN+rVV10 can give a metal moments that are too large, or that the real one lacks, and can choose the wrong order."], "caution": "Some of these results are doubtful; see the notes after them.", "structure": {"free_layer": {"layer_group_in_its_standard_setting": "p2/m11", "cell": {"a": 6.815, "b": 12.054, "gamma": 106.42}, "columns": ["element", "x", "y", "height_Å", "moment_within_its_sphere_μB"], "atoms": [["Co", 0.0, 0.0, 0.0, 0.0], ["Co", 0.25, 0.5, 0.0, 0.0], ["Co", 0.5, 0.0, 0.0, 0.0], ["Co", 0.75, 0.5, 0.0, 0.0], ["Fe", 0.125, 0.75, 0.0, -2.4], ["Fe", 0.375, 0.25, 0.0, -2.4], ["Fe", 0.625, 0.75, 0.0, 2.4], ["Fe", 0.875, 0.25, 0.0, 2.4], ["Se", 0.0822, 0.1643, -1.396, 0.0], ["Se", 0.3322, 0.6643, -1.396, 0.0], ["Se", 0.5822, 0.1643, -1.396, 0.0], ["Se", 0.8322, 0.6643, -1.396, 0.0], ["Se", 0.2108, 0.9216, -1.378, 0.03], ["Se", 0.4608, 0.4216, -1.378, 0.0], ["Se", 0.7108, 0.9216, -1.378, -0.03], ["Se", 0.9608, 0.4216, -1.378, 0.0], ["Se", 0.0392, 0.5784, 1.378, 0.0], ["Se", 0.2892, 0.0784, 1.378, 0.03], ["Se", 0.5392, 0.5784, 1.378, 0.0], ["Se", 0.7892, 0.0784, 1.378, -0.03], ["Se", 0.1678, 0.3357, 1.396, 0.0], ["Se", 0.4178, 0.8357, 1.396, 0.0], ["Se", 0.6678, 0.3357, 1.396, 0.0], ["Se", 0.9178, 0.8357, 1.396, 0.0]], "relaxed_in": "r²SCAN+rVV10"}, "bulk_crystal": {"cell": {"a": 5.214, "b": 3.51, "c": 6.085, "beta": 90.29}, "sites": [["Co", "1a", 0, 0, 0], ["Fe", "1f", 0, 0.5, 0.5], ["Se", "2m", 0.2462, 0, 0.3279], ["Se", "2n", 0.2431, 0.5, 0.8412]], "relaxed_in": "r²SCAN+rVV10", "starting_structure": "a calculated one from the Alexandria database"}}, "values": {"exfoliation_energy_meV_per_Å2": 24.8, "exfoliation_energy_meV_per_atom": 88, "exfoliation_energy_without_relaxing_the_layer_meV_per_Å2": 33.5, "layer_band_gap_eV": 0.0, "layer_states_at_fermi_level_per_eV_per_atom": 0.36, "layer_work_function_eV": 5.41, "layer_magnetic_order": "antiferromagnetic", "layer_thickness_between_outermost_nuclei_Å": 2.79, "layer_strain_when_freed_percent": {"least": -5.0, "greatest": -2.9}, "layer_spacing_in_the_crystal_Å": 5.21, "shortest_contact_between_layers_Å": 3.29}, "ground_state": {"method": "r²SCAN+rVV10", "program": "dft", "energy_above_hull_meV_per_atom": 69, "magnetic_order": "antiferromagnetic"}, "notes_on_the_results": {"notes": ["The cell given is the layer's magnetic one, with 4 times the area of its chemical cell.", "Another pattern of opposed spins may be lower in the crystal.", "The layer's energy falls unusually far as it relaxes. That may mean that its electrons have settled in another state than the crystal's, and then its values are false.", "The remaining notes are on the crystal's structure and ground state.", "In its magnetic order, a distortion shifts atoms by up to 0.02 Å, which is averaged out in the structure that is given."]}, "run_times": {"this_property": ["r²SCAN+rVV10 single point, 11 runs (24 atoms, spin-polarised): from 74 s (64 k-points, cell with vacuum) to 7.9 min (832 k-points) on 16 vCPUs (AMD EPYC), summing to 65 min.", "r²SCAN+rVV10 relaxation in a fixed cell, 7 runs (24 atoms, 64 k-points, spin-polarised, cell with vacuum): from 81 s (3 steps) to 2.5 min (5 steps) on 16 vCPUs (AMD EPYC), summing to 12 min.", "r²SCAN+rVV10 single point with band energies (24 atoms, 64 k-points, bands at 62 k-points, spin-polarised, cell with vacuum): 3.5 min on 16 vCPUs (AMD EPYC).", "Together these used 22 vCPU-hours."]}}